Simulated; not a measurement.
{"formula": "Rb5IBr4", "space_group": "Immm", "property": "effective masses", "method": {"name": "r²SCAN+rVV10 without spin–orbit coupling or phonons, as the bare bands' conductivity masses, averaged over each edge's carriers at 300 K", "program": "The DFT code and BoltzTraP2 26.3.1", "known_error": "In our tests against HSE06 with spin–orbit coupling, r²SCAN's mean masses were 8% off for the electrons of 12 semiconductors and 13% off for the holes of nine, which were mostly too light."}, "notes": ["A carrier's mass is the harmonic mean over directions.", "The distance to the next band is the least at one k-point, among the states within 0.1 eV of the edge.", "Spin–orbit coupling on its heavy atoms can change the masses markedly.", "Values are capped at 50 mₑ. A heavier mass is only rough, and the interpolation's noise can make it far too light.", "The remaining notes are on the crystal's structure and ground state.", "The gap of a halide in r²SCAN+rVV10 is typically 25 to 35% too narrow, by our tests.", "With spin–orbit coupling a gap in r²SCAN+rVV10 is usually too narrow, so it needn't be nearer the real one than the gap without."], "values": {"electron_mass_mₑ": 0.38, "electron_density_of_states_mass_mₑ": 0.37, "effective_density_of_conduction_states_at_300_K_per_cm3": 5.7e+18, "conduction_bottom_at": "Γ", "distance_to_the_next_conduction_band_eV": 1.12, "hole_mass_mₑ": 2.9, "hole_masses_by_direction_mₑ": {"along a": 1.1, "along b": 10, "along c": "over 50"}, "hole_density_of_states_mass_mₑ": 4.6, "effective_density_of_valence_states_at_300_K_per_cm3": 2.5e+20, "valence_top_at": "Γ", "distance_to_the_next_valence_band_eV": 0.0}, "structure": {"cell": {"a": 4.901, "b": 6.959, "c": 24.534}, "sites": [["Rb", "2a", 0, 0, 0], ["Rb", "4i", 0, 0, 0.1981], ["Rb", "4i", 0, 0, 0.3923], ["I", "2d", 0.5, 0, 0.5], ["Br", "4j", 0.5, 0, 0.1005], ["Br", "4j", 0.5, 0, 0.2959]], "relaxed_in": "r²SCAN+rVV10", "starting_structure": "a calculated one from the Alexandria database"}, "ground_state": {"method": "r²SCAN+rVV10", "program": "dft", "energy_above_hull_meV_per_atom": 9, "magnetic_order": "none"}, "notes_on_the_results": {"notes": ["Holes, whose edge lies at Γ: 1.05 mₑ along a, 10.5 along b and 270 along c, with a harmonic mean of 2.85. Their density-of-states mass, with all bands and valleys, is 4.57 mₑ. At the edge's own wavevector, the next band lies 0.10 eV lower. Among the states within 0.1 eV of the edge, that vertical distance falls to zero."]}, "run_times": {"this_property": ["r²SCAN+rVV10 single point with band energies (10 atoms, 25 k-points, bands at 32 k-points): 17 s on 4 vCPUs (Intel Xeon).", "r²SCAN+rVV10 single point with band energies, 5 runs (10 atoms, 25 k-points): from 13 s (bands at 320 k-points) to 34 s (bands at 150 k-points) on 16 vCPUs (Intel Xeon), summing to 98 s.", "BoltzTraP2, band interpolation and Boltzmann transport (10 atoms, 4 bands, 326 irreducible k-points): 6 s on 4 vCPUs (Intel Xeon).", "Together these used 28 vCPU-minutes."]}}